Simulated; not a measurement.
{"series": "Capture at the (0/-1) level of Te on an anion's site, in several hosts", "what_changes": "the host", "about": "These values are gathered from the members' own records, and the series may have further members that aren't given here. A pair of members is compared in the methods that have both. The methods disagree on it if two put it in opposite orders, each by more than any stated margin, and it's otherwise too close to tell if one is within that margin. Signs are counted likewise. A percentage is null where the mean size is within the margin. Agreement between methods doesn't show that they're right.", "quantities": [{"quantity": "the level above the valence band, in eV", "methods_and_checks": ["DFT, in supercells of 120 to 224 sites, with the screened hybrid HSE06, r²SCAN with 1/ε∞ of exact exchange (DD-r²SCAN), the middle-range hybrid HISS and plain r²SCAN. Each has its own band edges and its own curves, along the line between the two charges' minima. A small v is a vacancy. HSE06's levels passed their lab check, missing 55 measured ones, mostly in Si, Ge and GaN, by 0.13 eV on average (10% of the gap), while HISS's and r²SCAN's failed it. HSE06's differences within a host missed by 0.14 eV, nearly their own mean size, its only three in oxides were about 0.4 eV too shallow, and no gate oxide or silicon nitride was checked."], "members": [{"member": "Te_O in monoclinic ZrO₂", "note": "It lies on site 2 of O's 2 kinds (3 Zr at a mean 2.09 Å in the crystal).", "HSE06": 4.92, "DD-r²SCAN": 5.34, "HISS": 5.63, "r²SCAN": 4.08}, {"member": "Te_O in monoclinic HfO₂", "note": "It lies on site 2 of O's 2 kinds (3 Hf at a mean 2.08 Å in the crystal).", "HSE06": 5.38, "DD-r²SCAN": 5.89, "HISS": 6.13, "r²SCAN": 4.54}, {"member": "Te_O in α-Al₂O₃", "note": "-1 is never the stable charge. Its own record has further notes.", "HSE06": 7.97, "DD-r²SCAN": 9.07, "HISS": 8.75, "r²SCAN": 7.15}], "agreement": {"margin": 0.03, "all methods": {"on_each_member's_sign": {"agree": 3, "disagree": 0}, "on_each_pair's_order": {"agree": 3, "disagree": 0}}, "DD-r²SCAN against HSE06": {"on_each_member's_sign": {"agree": 3, "disagree": 0}, "on_each_pair's_order": {"agree": 3, "disagree": 0}, "mean_difference": 0.677, "mean_absolute_difference_as_percent_of_the_mean_size": 11.1, "mean_absolute_difference_in_changes_between_members_as_percent_of_their_mean_size": 22.3}, "HISS against HSE06": {"on_each_member's_sign": {"agree": 3, "disagree": 0}, "on_each_pair's_order": {"agree": 3, "disagree": 0}, "mean_difference": 0.747, "mean_absolute_difference_as_percent_of_the_mean_size": 12.3, "mean_absolute_difference_in_changes_between_members_as_percent_of_their_mean_size": 2.3}, "r²SCAN against HSE06": {"on_each_member's_sign": {"agree": 3, "disagree": 0}, "on_each_pair's_order": {"agree": 3, "disagree": 0}, "mean_difference": -0.833, "mean_absolute_difference_as_percent_of_the_mean_size": 13.7, "mean_absolute_difference_in_changes_between_members_as_percent_of_their_mean_size": 0.7}}}, {"quantity": "the mean of the two charges' relaxation energies, in eV", "methods_and_checks": ["DFT, in supercells of 120 to 224 sites, with the screened hybrid HSE06, r²SCAN with 1/ε∞ of exact exchange (DD-r²SCAN), the middle-range hybrid HISS and plain r²SCAN. Each has its own band edges and its own curves, along the line between the two charges' minima. A small v is a vacancy. These missed their lab check: 20 in HSE06, mostly in GaN, were too large by 0.17 eV on average (53% of their mean), as an offset and not a factor, though changes within a host were good to 28%."], "members": [{"member": "Te_O in monoclinic ZrO₂", "note": "It lies on site 2 of O's 2 kinds (3 Zr at a mean 2.09 Å in the crystal). HSE06's, DD-r²SCAN's, HISS's and r²SCAN's rest on an extended curve.", "HSE06": 0.75, "HISS": 0.86, "r²SCAN": 0.59}, {"member": "Te_O in monoclinic HfO₂", "note": "It lies on site 2 of O's 2 kinds (3 Hf at a mean 2.08 Å in the crystal). HSE06's, DD-r²SCAN's, HISS's and r²SCAN's rest on an extended curve.", "HSE06": 0.8, "DD-r²SCAN": 0.91, "HISS": 0.92, "r²SCAN": 0.69}, {"member": "Te_O in α-Al₂O₃", "note": "-1 is never the stable charge. Its own record has further notes. HSE06's, DD-r²SCAN's, HISS's and r²SCAN's rest on an extended curve."}]}, {"quantity": "the classical barrier to capturing an electron, in eV, where the level is in the gap and the curves give one under 2.5", "methods_and_checks": ["DFT, in supercells of 120 to 224 sites, with the screened hybrid HSE06, r²SCAN with 1/ε∞ of exact exchange (DD-r²SCAN), the middle-range hybrid HISS and plain r²SCAN. Each has its own band edges and its own curves, along the line between the two charges' minima. A small v is a vacancy. These missed their lab check: half of 16 in HSE06 were 0.12 to 2.3 eV where the measured activation energy is under 0.09, so a high one doesn't show that the real capture is slow."], "members": [{"member": "Te_O in monoclinic ZrO₂", "note": "It lies on site 2 of O's 2 kinds (3 Zr at a mean 2.09 Å in the crystal). HSE06's, DD-r²SCAN's, HISS's and r²SCAN's rest on an extended curve.", "HSE06": 0.04, "DD-r²SCAN": 0.0, "HISS": 0.03}, {"member": "Te_O in monoclinic HfO₂", "note": "It lies on site 2 of O's 2 kinds (3 Hf at a mean 2.08 Å in the crystal). HSE06's, DD-r²SCAN's, HISS's and r²SCAN's rest on an extended curve.", "HSE06": 0.05, "DD-r²SCAN": 0.0, "HISS": 0.05}, {"member": "Te_O in α-Al₂O₃", "note": "-1 is never the stable charge. Its own record has further notes. HSE06's, DD-r²SCAN's, HISS's and r²SCAN's rest on an extended curve."}]}]}